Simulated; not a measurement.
{"formula": "AuGaO2", "space_group": "R-3m", "property": "Seebeck coefficient against doping and temperature", "of": {"carriers": "electrons"}, "method": {"name": "Boltzmann equation at a constant relaxation time, on r²SCAN's bands with spin–orbit coupling", "program": "The DFT code and BoltzTraP2 26.3.1", "known_error": "In our tests on 18 doped crystals with gaps under 1 eV in r²SCAN, it missed 76 measured coefficients by 24 μV/K in the median, and nine in ten by under 100."}, "notes": ["BoltzTraP2 interpolated the bands from 584 k-points that symmetry leaves distinct, and misses further points near the edges by about 1 meV.", "Each mass is that of one parabolic band with as many electrons and the same conductivity or Seebeck coefficient. Those are of the electrons alone, and count the undoped crystal's own among them.", "The values without an axis are for grains of all orientations side by side.", "While one sign of carrier conducts, the coefficient depends on how the relaxation time changes with energy, and not on its length. The second set of values has scattering in proportion to the density of states, which in doped crystals missed measurements by more, nearly always falling short, and sometimes had the wrong sign.", "Doping only moves the Fermi level in the static crystal's bands, which is crude at 10²¹ per cm³. Phonon drag and polarons are left out, and whether the crystal can be so doped or so heated isn't calculated."], "caution": "Some of these results are doubtful; see the notes after them.", "values": {"net_doping_per_cm3": [1e+18, 1e+19, 1e+20, 1e+21], "seebeck_coefficient_microvolt_per_K": {"300 K": [-184, -197, -62, null], "600 K": [52, -57, -112, null], "900 K": [43, 14, -116, null]}, "seebeck_coefficient_with_scattering_by_density_of_states_microvolt_per_K": {"300 K": [-296, -156, -38, null], "600 K": [-183, -176, -77, null], "900 K": [-147, -145, -103, null]}, "seebeck_coefficient_by_axis_microvolt_per_K": {"a": {"300 K": [-90, -194, -61, null], "600 K": [156, 32, -108, null], "900 K": [140, 109, -87, null]}, "c": {"300 K": [-320, -200, -63, null], "600 K": [-172, -197, -117, null], "900 K": [-154, -161, -148, null]}}, "conductivity_over_relaxation_time_1e18_per_ohm_m_s": {"300 K": [0.099, 0.65, 6.1, null], "600 K": [1.2, 1.3, 6.0, null], "900 K": [3.8, 3.8, 6.6, null]}, "conductivity_over_relaxation_time_by_axis_1e18_per_ohm_m_s": {"a": {"300 K": [0.088, 0.51, 4.7, null], "600 K": [1.2, 1.2, 4.6, null], "900 K": [3.8, 3.7, 5.2, null]}, "c": {"300 K": [0.12, 0.92, 8.9, null], "600 K": [1.2, 1.6, 8.8, null], "900 K": [3.8, 4.1, 9.4, null]}}, "undoped_seebeck_coefficient_microvolt_per_K": {"300 K": 92, "600 K": 66, "900 K": 46}, "undoped_seebeck_coefficient_with_scattering_by_density_of_states_microvolt_per_K": {"300 K": -286, "600 K": -182, "900 K": -147}, "undoped_seebeck_coefficient_by_axis_microvolt_per_K": {"a": {"300 K": 227, "600 K": 170, "900 K": 143}, "c": {"300 K": -238, "600 K": -166, "900 K": -153}}, "undoped_conductivity_over_relaxation_time_1e18_per_ohm_m_s": {"300 K": 0.076, "600 K": 1.2, "900 K": 3.8}, "undoped_conductivity_over_relaxation_time_by_axis_1e18_per_ohm_m_s": {"a": {"300 K": 0.081, "600 K": 1.2, "900 K": 3.8}, "c": {"300 K": 0.066, "600 K": 1.1, "900 K": 3.7}}, "undoped_carriers_of_each_sign_per_cm3": {"300 K": 5.8e+17, "600 K": 1e+19, "900 K": 3.7e+19}, "fermi_level_above_the_conduction_band_bottom_eV": {"300 K": [-0.04, 0.02, 0.17, null], "600 K": [-0.03, 0.0, 0.15, null], "900 K": [0.02, 0.03, 0.14, null]}, "conductivity_mass_in_electron_masses": {"300 K": [0.43, 0.44, 0.46, null], "600 K": [0.45, 0.45, 0.47, null], "900 K": [0.47, 0.47, 0.48, null]}, "seebeck_mass_in_electron_masses": {"300 K": [0.44, 0.44, 0.46, null], "600 K": [0.45, 0.45, 0.46, null], "900 K": [0.46, 0.46, 0.47, null]}, "highest_power_factor_over_relaxation_time_1e10_W_per_m_K2_s": {"300 K": 2.9, "600 K": 7.6, "900 K": 13}, "doping_at_that_power_factor_per_cm3": {"300 K": 3e+19, "600 K": 1e+20, "900 K": 3e+20}, "seebeck_coefficient_at_that_power_factor_microvolt_per_K": {"300 K": -126, "600 K": -109, "900 K": -94}, "with_a_coefficient_of_at_least_100_microvolt_per_K": {"highest_power_factor_over_relaxation_time_1e10_W_per_m_K2_s": {"900 K": 13}, "doping_at_that_power_factor_per_cm3": {"900 K": 2e+20}, "seebeck_coefficient_at_that_power_factor_microvolt_per_K": {"900 K": -100}}, "gap_of_these_bands_eV": 0.19}, "structure": {"cell": {"a": 3.003, "c": 18.48}, "sites": [["Au", "3a", 0, 0, 0], ["Ga", "3b", 0, 0, 0.5], ["O", "6c", 0, 0, 0.1132]], "relaxed_in": "r²SCAN", "starting_structure": "a calculated one from the Open Quantum Materials Database"}, "ground_state": {"method": "r²SCAN", "program": "dft", "energy_above_hull_meV_per_atom": 3, "magnetic_order": "none"}, "notes_on_the_results": {"notes": ["The undoped crystal's own electrons and holes change the coefficient by 10 μV/K or more up to 10¹⁸ per cm³ at 300 K, up to 10¹⁹ at 600 K and up to 10²⁰ at 900 K, and the second set's often at heavier doping and lower temperature too. Those values, of which some even have their sign reversed, hang on the gap, and on giving electrons and holes the same relaxation time. r²SCAN usually makes a gap too narrow. HSE06 gives these bands a gap of 0.94 eV.", "The bands have a gap of 0.19 eV, against a gap of 0.24 eV without spin–orbit coupling.", "Within 0.3 eV of their bottom, the conduction bands have minima at Γ (one valley).", "The undoped values hang on the gap, and the coefficient above all on the assumption that electrons and holes have the same relaxation time. At 300, 600 and 900 K the two sets disagree even in its sign, so the bands alone don't settle it.", "A null Seebeck coefficient at one doping is where the Fermi level would lie over 0.5 eV beyond the gap, which wasn't calculated.", "The highest power factor is sought among the dopings of 10¹⁷ to 10²¹ per cm³ that give the coefficient the carriers' own sign, and leave the Fermi level within 0.5 eV of the gap. At 900 K its coefficient is under 100 μV/K in size, so the carriers' own conduction of heat would leave a poor thermoelectric.", "The remaining notes are on the crystal's structure and ground state.", "In r²SCAN, a gap as narrow as this crystal's is often half the real one, or less."]}, "run_times": {"this_property": ["r²SCAN+SOC single point with band energies, 2 runs (4 atoms, 400 k-points): 12 s (bands at 86 k-points) and 19 s (bands at 88 k-points) on 4 vCPUs.", "r²SCAN+SOC single point with band energies, 2 runs (4 atoms, 400 k-points): 7 s (bands at 195 k-points) and 7 s (bands at 255 k-points) on 16 vCPUs (AMD EPYC).", "BoltzTraP2, band interpolation and Boltzmann transport (4 atoms, 2 bands, 584 irreducible k-points): 45 s on 4 vCPUs (AMD EPYC).", "BoltzTraP2, band interpolation and search for valleys (4 atoms, 2 bands, 584 irreducible k-points): 45 s on 4 vCPUs (AMD EPYC).", "Together these used 12 vCPU-minutes."]}}